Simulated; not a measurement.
{"formula": "Sn3Sb2Se6", "space_group": "P-3", "property": "optical response and colour of a metal", "method": {"name": "r²SCAN+rVV10", "program": "dft", "known_error": "In our tests on 21 metals, its reflectance near 633 nm missed the measured one by 4 percentage points in the median, but by 19 to 28 in copper, TiN and AuAl₂, and in an earlier test by 38 in VN."}, "notes": ["The spectrum is that of independent particles, without local fields or spin–orbit coupling. The free electrons' damping isn't calculated, but taken as 0.1 eV. The transitions between bands are smeared by 0.1 eV, and their lifetimes, which would smooth peaks and dips, are left out.", "A reflectance is a flat surface's at normal incidence, and the colour is that of its mirror reflection in daylight. They and ε are means over polarisations. The film is free-standing and has that mean ε, and the sunlight is AM1.5G. The sphere is far smaller than the wavelength, and a value for a range is a mean over photon energy."], "caution": "Some of these results are doubtful; see the notes after them.", "values": {"unscreened_plasma_energy_of_free_electrons_eV": null, "polarisation_of_plasmon_and_onset": "none, as they are those of the mean ε", "lowest_plasmon_eV": null, "interband_onset_eV": 0.64, "reflectance_percent": {"450 nm": 45, "550 nm": 42, "633 nm": 44, "650 nm": 44}, "permittivity_at_633_nm": {"ε1": 15, "ε2": 14}, "interband_ε2": {"0.5 eV": 0.26, "0.75 eV": 1.6, "1 eV": 3.0, "1.25 eV": 4.3, "1.5 eV": 8.5, "2 eV": 14, "3 eV": 21, "5 eV": 7.9}, "colour_CIELAB": {"L*": 71, "a*": 2, "b*": -3, "C*": 3}, "sunlight_absorbed_by_an_opaque_piece_percent": 57, "daylight_through_a_10_nm_film_percent": 29, "width_of_hyperbolic_range_eV": 0.0, "absorption_of_a_small_sphere_in_water_um2_per_um3": {"400 to 700 nm": 7.4, "700 to 1350 nm": 1.6}, "mean_interband_ε2_from_800_to_2500_nm": 3.6}, "structure": {"cell": {"a": 7.335, "c": 6.886}, "sites": [["Sn", "1a", 0, 0, 0], ["Sn", "2d", "1/3", "2/3", 0.4506], ["Sb", "2d", "1/3", "2/3", 0.952], ["Se", "6g", 0.0634, 0.3492, 0.7382]], "relaxed_in": "r²SCAN+rVV10", "starting_structure": "a calculated one from the Alexandria database"}, "ground_state": {"method": "r²SCAN+rVV10", "program": "dft", "energy_above_hull_meV_per_atom": 96, "magnetic_order": "none"}, "notes_on_the_results": {"notes": ["In this method it is a semimetal, whose few free carriers depend on how the Fermi level is smeared. Their plasma energy comes out about 0.5 eV (0.4 across c and 0.5 along c), which is too rough to count as a value, and the plasmon gets none either.", "Up to 8 eV, the mean ε₂ of the transitions between bands has a local peak of 22 at 3.1 eV. It first reaches 1 at 0.64 eV.", "The absorption of a small sphere of it in water has no strong, clear peak between 0.5 and 5 eV, but rises to 66 μm² per μm³ by 5 eV. The sphere's plasmon needs ε₁ near −3.5 and a small ε₂.", "From 3.56 eV to 3.76 eV, ε₁ is negative for one polarisation and positive for another. But to count as hyperbolic it has to be larger in size than ε₂ in both, and no such range is 0.05 eV wide. Within that stretch it comes nearest at 3.64 eV, where ε is 0.58 + 15i across c and −2.0 + 22i along c.", "The remaining notes are on the crystal's structure and ground state.", "The ground state's bands, in r²SCAN+rVV10, touch or overlap only slightly, and that functional can close a real gap."]}, "run_times": {"this_property": ["r²SCAN+rVV10 single point with independent-particle optics (11 atoms, 180 k-points, 87 empty bands, k·p interpolation between the k-points): 44 min on 16 vCPUs (AMD EPYC)."]}}